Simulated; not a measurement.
{"material": "amorphous SiO₂/largely crystalline HfO₂ with an oxide layer of 75% Sc and 25% Ge", "family": "dipole layers between amorphous silica and largely crystalline hafnia", "design": {"dopant": "Ge", "codopant": "Sc", "share": 75}, "added_cations_1e14_per_cm2": {"Ge": 1.81, "Sc": 5.44}, "method": "Learned potentials made this structure. NEP89 quenched the two films, and PET-MAD relaxed them, and then, with every mass set to 25 u, melted the middle of the stack at 5000 K, held it at 3200 K for 4.5 ps, cooled it to 1400 K in 9 ps and then to 100 K, and relaxed it. r²SCAN at 500 eV (PAW, Γ point, dipole correction) then relaxed it for up to 12 steps, towards 0.12 eV/Å. Atoms tagged 0 stayed where the potentials put them, and those tagged 2 moved as one body. The undoped stacks' and crystalline oxides' values were calculated beforehand in the DFT code, with the same PAW files. A threshold shift is the vacuum step of a blank, which is the same stack with a layer of HfO₂, less this stack's.", "check_against_measurements": "This method missed its check: for six elements, differences between mean shifts were 0.32 V off, where 0.25 was allowed and predicting no change gives 0.44. That supports a large change's direction, and not its size. The other quantities are unchecked. No measured shift was compared for Ge. Measured with Sc alone, in other stacks: −0.05 V for a whole film of its oxide, with fixed charge taken out (Adachi et al., ECS Transactions 11(4), 157, 2007).", "limits": "There is no silicon channel, gate metal or fixed charge, and the layer was put at the interface by hand. The potentials have no explicit long-range electrostatics. PET-MAD's energies favour large dipoles more than r²SCAN's do, so it probably exaggerates differences between layers. The slab's free faces can set its gap. The melt's height is fixed by an assumed volume for each oxide, which the added thickness mostly repeats.", "note": "This is one small glass. Its step scatters from glass to glass by 0.6 to 1.2 V, depending on the layer, so only the mean of many is a prediction. A state's shares are as the DFT code divides it among the atoms, and another division would give other shares.", "zero_of_the_shifts": "The blank only adds HfO₂ to HfO₂, which should shift nothing, yet its vacuum step lies 0.26 ± 0.05 V from that of the stack with no layer, for an unknown cause. So the zero of these shifts is unsure by about that much, and those from the blank were mostly more negative than the measured ones. This layer's mean shift is negative from the blank and positive from the stack with no layer, so the calculation doesn't show which way it moves a threshold.", "threshold_shift_of_all_cells_V": {"mean": -0.05, "standard_error": 0.074, "cells": 128, "mean_from_the_stack_with_no_layer": 0.215}, "r2SCAN": {"vacuum_step_hafnia_less_silica_eV": -1.396, "slab_gap_eV": 4.328, "highest_filled_state_shares": {"O": 0.95, "Si": 0.0, "Hf": 0.05, "Sc": 0.0, "Ge": 0.0}, "lowest_empty_state_shares": {"O": 0.3, "Si": 0.0, "Hf": 0.27, "Sc": 0.42, "Ge": 0.01}, "threshold_shift_V": -0.249, "largest_force_left_eV_per_angstrom": 0.085, "dopants": {"Ge": {"effective_coordination_number": 3.98, "oxygen_bond_angstrom": 1.767, "share_of_its_oxygens_on_Si": 0.38, "share_of_its_oxygens_on_Hf": 0.62}, "Sc": {"effective_coordination_number": 4.88, "oxygen_bond_angstrom": 2.074, "share_of_its_oxygens_on_Si": 0.36, "share_of_its_oxygens_on_Hf": 0.72}}, "Si_O_Si_bridges": 41, "oxygens_on_one_Si": 14, "O_O_bonds": 0}, "structure_from_the_learned_potentials": {"cell_angstrom": [10.5, 10.5, 29.0], "elements": "O Si Si O O Si Si O O Si O O Si O O O O O Si O O O O O O O O O Si O O Si O O O Si Si O O O Si O O O Si O O Si O O Si Si Si O Si O O O O Si O O Si Si Si O Si Si O O O O O O Hf O Hf Hf O O O O Hf Hf O Hf O O O O O O Hf Hf O O Hf Hf O O Hf O O Hf Hf O O O O Hf Hf O O Hf O O Hf O O O O O Hf O O Hf O Hf O Hf O O O O Hf O O O Hf O O O O Hf Sc O O Ge Sc O O O Sc O Ge O O O Sc O Sc O Sc O O", "tags": "011101000001011010001111010101010000000011110111101000111001010111011001112211222121221112221211221122122221111211211122121212111222221211221121111111111111111111111", "positions_angstrom": [[0.079, 10.281, 7.809], [9.947, 2.032, 15.839], [5.543, 6.138, 10.23], [1.112, 3.713, 10.004], [1.404, 2.57, 7.605], [6.933, 3.614, 9.202], [5.028, 10.358, 7.173], [2.867, 2.865, 5.495], [10.083, 4.404, 7.828], [9.795, 4.608, 6.217], [2.537, 8.238, 8.577], [8.399, 3.254, 9.832], [1.362, 2.436, 5.983], [7.836, 6.057, 13.479], [5.094, 1.868, 12.617], [9.0, 10.304, 5.65], [5.682, 6.103, 11.85], [5.268, 10.115, 8.752], [1.043, 3.939, 8.405], [8.203, 4.44, 5.866], [8.834, 9.036, 9.207], [5.59, 7.703, 9.809], [10.075, 2.818, 11.891], [0.715, 9.073, 10.055], [4.459, 1.349, 6.869], [10.084, 7.612, 12.777], [0.972, 0.906, 5.593], [3.537, 9.246, 10.686], [0.024, 10.211, 6.171], [1.873, 7.237, 11.216], [4.045, 9.175, 6.64], [6.266, 2.57, 11.832], [6.815, 3.069, 7.649], [0.403, 8.743, 5.65], [2.076, 5.134, 8.01], [9.358, 0.05, 8.861], [3.682, 5.298, 8.232], [0.218, 3.483, 5.456], [10.279, 6.094, 5.767], [7.656, 1.917, 5.53], [2.221, 8.455, 10.16], [0.52, 5.216, 12.151], [8.453, 1.876, 15.142], [2.127, 3.198, 12.539], [0.621, 7.326, 6.39], [4.104, 5.49, 9.788], [10.125, 0.697, 16.801], [5.123, 9.239, 10.128], [5.893, 9.865, 11.373], [2.228, 7.192, 6.179], [3.067, 9.955, 14.871], [4.264, 2.882, 6.341], [7.805, 0.562, 6.395], [8.265, 0.832, 7.94], [8.981, 2.202, 10.914], [5.942, 2.831, 10.252], [6.651, 5.218, 9.42], [6.435, 10.212, 6.391], [4.238, 3.925, 7.598], [0.353, 6.729, 11.656], [4.31, 6.599, 7.478], [9.897, 6.799, 10.327], [3.308, 7.849, 7.188], [0.922, 3.721, 11.641], [10.119, 8.051, 9.332], [9.627, 0.926, 10.169], [7.058, 3.302, 6.078], [6.406, 5.396, 13.123], [2.661, 3.687, 15.985], [5.545, 3.432, 5.461], [0.199, 7.421, 7.975], [7.723, 1.664, 11.89], [9.859, 7.31, 19.928], [4.745, 5.525, 17.506], [4.314, 3.774, 22.018], [0.432, 3.777, 23.492], [5.872, 9.124, 19.385], [3.215, 7.33, 18.013], [5.73, 5.529, 21.535], [3.2, 5.524, 21.73], [2.874, 0.273, 23.54], [2.132, 6.671, 16.574], [6.978, 2.023, 23.118], [0.453, 5.631, 19.487], [8.451, 5.525, 21.73], [6.979, 9.023, 23.118], [1.79, 9.149, 15.343], [2.366, 9.323, 18.348], [9.712, 4.025, 19.786], [8.123, 7.273, 23.542], [5.683, 3.777, 23.49], [5.727, 2.027, 21.533], [3.365, 3.46, 17.896], [1.729, 9.022, 23.12], [0.643, 2.099, 14.779], [9.511, 7.458, 15.396], [1.729, 5.523, 23.121], [4.316, 7.274, 22.019], [1.87, 4.722, 18.363], [9.821, 10.127, 14.048], [1.729, 2.023, 23.118], [0.433, 0.277, 23.491], [4.729, 8.656, 17.558], [9.566, 3.774, 22.018], [9.565, 7.276, 22.018], [0.432, 7.279, 23.494], [0.478, 2.028, 21.535], [7.866, 1.965, 17.951], [7.589, 8.565, 18.682], [10.375, 9.365, 15.731], [5.805, 5.376, 19.451], [3.201, 9.023, 21.73], [3.386, 0.668, 15.934], [8.532, 4.056, 18.139], [8.124, 0.273, 23.541], [1.916, 7.149, 19.542], [8.574, 10.439, 18.255], [5.09, 2.345, 17.667], [2.874, 7.271, 23.543], [3.2, 2.026, 21.729], [4.423, 3.869, 19.777], [8.45, 9.025, 21.73], [6.196, 9.17, 15.87], [2.875, 3.773, 23.544], [10.095, 8.757, 17.756], [9.564, 0.275, 22.017], [4.606, 0.3, 19.771], [6.16, 1.934, 19.427], [7.029, 3.723, 19.624], [4.314, 0.275, 22.017], [5.682, 0.278, 23.491], [0.48, 5.529, 21.536], [8.451, 2.025, 21.728], [5.682, 7.277, 23.494], [0.66, 8.894, 19.46], [0.479, 9.027, 21.534], [7.45, 5.841, 18.394], [9.904, 10.495, 19.763], [6.979, 5.523, 23.12], [5.729, 9.027, 21.535], [4.825, 7.247, 19.778], [7.182, 0.263, 19.803], [8.125, 3.773, 23.543], [3.67, 0.311, 17.884], [8.118, 0.371, 13.732], [9.927, 5.714, 17.678], [9.979, 3.412, 16.711], [5.995, 5.518, 16.146], [6.643, 1.905, 16.238], [6.729, 3.894, 12.631], [6.964, 4.076, 16.444], [6.258, 0.472, 14.699], [1.112, 4.991, 16.468], [6.737, 7.123, 16.162], [8.665, 7.558, 13.829], [5.446, 5.37, 14.463], [2.531, 1.795, 18.395], [6.018, 0.112, 17.377], [4.946, 10.446, 12.985], [7.428, 8.822, 13.853], [2.459, 2.33, 14.256], [2.972, 0.348, 13.511], [8.559, 7.318, 17.384], [8.153, 9.526, 16.35], [4.436, 9.068, 14.65]]}, "structure_after_r2SCAN": {"cell_angstrom": [10.5, 10.5, 29.0], "elements": "O Si Si O O Si Si O O Si O O Si O O O O O Si O O O O O O O O O Si O O Si O O O Si Si O O O Si O O O Si O O Si O O Si Si Si O Si O O O O Si O O Si Si Si O Si Si O O O O O O Hf O Hf Hf O O O O Hf Hf O Hf O O O O O O Hf Hf O O Hf Hf O O Hf O O Hf Hf O O O O Hf Hf O O Hf O O Hf O O O O O Hf O O Hf O Hf O Hf O O O O Hf O O O Hf O O O O Hf Sc O O Ge Sc O O O Sc O Ge O O O Sc O Sc O Sc O O", "tags": "011101000001011010001111010101010000000011110111101000111001010111011001112211222121221112221211221122122221111211211122121212111222221211221121111111111111111111111", "positions_angstrom": [[0.079, 10.281, 7.809], [10.118, 1.871, 15.556], [5.58, 6.123, 10.168], [1.089, 3.678, 9.981], [1.404, 2.57, 7.605], [6.944, 3.594, 9.185], [5.028, 10.358, 7.173], [2.867, 2.865, 5.495], [10.083, 4.404, 7.828], [9.795, 4.608, 6.217], [2.537, 8.238, 8.577], [8.41, 3.255, 9.815], [1.362, 2.436, 5.983], [7.97, 5.892, 13.32], [5.077, 1.811, 12.546], [9.0, 10.304, 5.65], [5.763, 6.115, 11.774], [5.268, 10.115, 8.752], [1.043, 3.939, 8.405], [8.203, 4.44, 5.866], [8.883, 9.033, 9.26], [5.653, 7.67, 9.706], [10.069, 2.82, 11.887], [0.778, 9.044, 10.094], [4.459, 1.349, 6.869], [10.208, 7.545, 12.698], [0.972, 0.906, 5.593], [3.641, 9.173, 10.687], [0.024, 10.211, 6.171], [1.974, 7.165, 11.168], [4.045, 9.175, 6.64], [6.254, 2.496, 11.749], [6.815, 3.069, 7.649], [0.403, 8.743, 5.65], [2.076, 5.134, 8.01], [9.358, 0.05, 8.861], [3.682, 5.298, 8.232], [0.218, 3.483, 5.456], [10.279, 6.094, 5.767], [7.656, 1.917, 5.53], [2.288, 8.427, 10.169], [0.636, 5.151, 12.151], [8.618, 1.719, 14.876], [2.217, 3.078, 12.377], [0.621, 7.326, 6.39], [4.126, 5.482, 9.779], [10.303, 0.558, 16.539], [5.202, 9.188, 10.078], [6.056, 9.81, 11.27], [2.228, 7.192, 6.179], [3.169, 9.761, 14.623], [4.264, 2.882, 6.341], [7.805, 0.562, 6.395], [8.265, 0.832, 7.94], [8.997, 2.204, 10.886], [5.932, 2.775, 10.177], [6.669, 5.193, 9.37], [6.435, 10.212, 6.391], [4.238, 3.925, 7.598], [0.466, 6.643, 11.602], [4.31, 6.599, 7.478], [9.992, 6.735, 10.292], [3.308, 7.849, 7.188], [0.958, 3.651, 11.611], [10.174, 8.041, 9.355], [9.67, 0.94, 10.148], [7.058, 3.302, 6.078], [6.487, 5.334, 12.99], [2.844, 3.495, 15.723], [5.545, 3.432, 5.461], [0.199, 7.421, 7.975], [7.72, 1.613, 11.797], [10.054, 7.145, 19.617], [4.932, 5.369, 17.269], [4.549, 3.606, 21.72], [0.667, 3.608, 23.195], [6.066, 8.967, 19.1], [3.408, 7.153, 17.731], [5.964, 5.361, 21.238], [3.435, 5.356, 21.432], [3.109, 0.104, 23.243], [2.34, 6.487, 16.289], [7.212, 1.855, 22.821], [0.658, 5.466, 19.194], [8.686, 5.356, 21.433], [7.213, 8.854, 22.821], [1.915, 8.929, 15.09], [2.563, 9.157, 18.057], [9.928, 3.852, 19.497], [8.358, 7.104, 23.244], [5.918, 3.609, 23.193], [5.962, 1.858, 21.235], [3.546, 3.289, 17.626], [1.964, 8.853, 22.822], [0.822, 1.896, 14.516], [9.635, 7.323, 15.223], [1.963, 5.354, 22.823], [4.55, 7.106, 21.722], [2.073, 4.562, 18.08], [9.944, 9.991, 13.782], [1.963, 1.855, 22.821], [0.668, 0.108, 23.194], [4.923, 8.48, 17.274], [9.801, 3.606, 21.721], [9.8, 7.107, 21.721], [0.667, 7.11, 23.197], [0.713, 1.859, 21.237], [8.045, 1.806, 17.671], [7.779, 8.426, 18.406], [10.506, 9.235, 15.46], [6.011, 5.202, 19.177], [3.436, 8.855, 21.433], [3.488, 0.497, 15.663], [8.74, 3.879, 17.867], [8.359, 0.104, 23.243], [2.107, 6.988, 19.245], [8.775, 10.304, 17.997], [5.266, 2.194, 17.361], [3.108, 7.102, 23.245], [3.435, 1.857, 21.432], [4.644, 3.683, 19.494], [8.685, 8.856, 21.433], [6.357, 9.011, 15.642], [3.109, 3.605, 23.246], [10.276, 8.626, 17.484], [9.799, 0.106, 21.72], [4.794, 0.136, 19.492], [6.349, 1.775, 19.132], [7.231, 3.552, 19.338], [4.548, 0.106, 21.72], [5.917, 0.11, 23.193], [0.714, 5.36, 21.238], [8.686, 1.857, 21.431], [5.917, 7.109, 23.196], [0.863, 8.738, 19.164], [0.714, 8.859, 21.237], [7.656, 5.667, 18.135], [10.121, 10.342, 19.491], [7.214, 5.354, 22.822], [5.964, 8.859, 21.238], [5.029, 7.081, 19.498], [7.372, 0.112, 19.525], [8.359, 3.604, 23.245], [3.85, 0.154, 17.609], [8.23, 0.204, 13.501], [10.14, 5.537, 17.396], [10.154, 3.258, 16.412], [6.198, 5.389, 15.95], [6.817, 1.759, 15.972], [6.74, 3.829, 12.496], [7.155, 3.931, 16.183], [6.384, 0.343, 14.47], [1.306, 4.823, 16.168], [6.954, 6.984, 15.955], [8.76, 7.403, 13.684], [5.535, 5.318, 14.319], [2.722, 1.632, 18.142], [6.162, -0.034, 17.138], [5.04, 10.352, 12.842], [7.522, 8.652, 13.673], [2.65, 2.136, 14.032], [3.039, 0.139, 13.261], [8.78, 7.146, 17.191], [8.309, 9.461, 16.083], [4.577, 8.934, 14.42]]}, "run_times": ["melt and quench of 2 cells with the learned potential PET-MAD, 64 runs (165 atoms): 1,991 to 5,880 s each on 4 vCPUs (AMD EPYC, Intel Xeon).", "r²SCAN relaxation, 128 runs (165 atoms): 129 to 1,307 s each on 16 vCPUs (AMD EPYC, Intel Xeon).", "HSE06 single point, 4 runs (165 atoms): 437 to 1,139 s each on 16 vCPUs (AMD EPYC, Intel Xeon)."]}